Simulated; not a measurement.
{"series": "on α-cristobalite SiO₂(101) with 4.9 single silanols per nm²: a precursor of Si binds at O–H and loses Me as CH₄", "what_changes": "the rest of the precursor", "about": "These values are gathered from the members' own records, and the series may have further members that aren't given here. A pair of members is compared in the methods that have both. The methods disagree on it if two put it in opposite orders, each by more than any stated margin, and it's otherwise too close to tell if one is within that margin. Signs are counted likewise. A percentage is null where the mean size is within the margin. Agreement between methods doesn't show that they're right.", "quantities": [{"quantity": "the barrier from the lowest earlier minimum on the surface to the saddle, in eV", "methods_and_checks": ["Plane-wave PAW DFT on slabs in the DFT code, with no zero-point terms. A learned potential proposed the structures, r²SCAN+rVV10 converged them, and any other method is a single point on those. This sort of step missed our check against measurements. Against 4 measured apparent activation energies, of silanes with silica's OH and of water with Al–CH₃, with zero-point terms added, r²SCAN+rVV10 was off by 0.27 eV on average (31% of their mean size), and too low in 2. On the same structures the error was 0.26 eV (30%) in HSE06-D3(BJ), 0.28 eV (33%) in rev-vdW-DF2, 0.48 eV (56%) in RPBE. Of 5 differences over 0.3 eV between those cases, r²SCAN+rVV10 had the right sign in 3, and was off by 0.45 eV (55%) on average. One reference was measured in supercritical CO₂, and one is our slope through two measured rates. No barrier of a metal precursor, or on a nitride, was checked. As a rough test of energies, one molecule's ligand exchanges in r²SCAN+rVV10 released this share of a whole cycle's measured heat, which includes the film's condensation: 72% for Al₂O₃. RPBE has no dispersion term, so can put a state that dispersion binds, as it does a large adsorbed molecule, far too high. The methods' agreement is therefore also counted without it. A value “on a cluster” is a hybrid's on the slab, corrected to the named method on a cluster that is cut from it, and so isn't independent of that hybrid's."], "members": [{"member": "SiMe₂(NMe₂)₂", "r²SCAN+rVV10": 2.03, "CCSD(T) on a cluster": 2.14, "HSE06-D3(BJ)": 2.13, "rev-vdW-DF2": 1.93, "RPBE": 2.13, "ωB97M-V": 2.04}, {"member": "SiMe₃(NC₄H₈)", "r²SCAN+rVV10": 1.9, "CCSD(T) on a cluster": 2.03, "HSE06-D3(BJ)": 1.98, "rev-vdW-DF2": 1.81, "RPBE": 1.97, "ωB97M-V": 1.93}, {"member": "SiMe₃(NEt₂)", "r²SCAN+rVV10": 1.93, "CCSD(T) on a cluster": 2.04, "HSE06-D3(BJ)": 2.08, "rev-vdW-DF2": 1.82, "RPBE": 2.11, "ωB97M-V": 1.94}, {"member": "SiMe₃(NMe₂)", "note": "Its own record lists a doubt.", "r²SCAN+rVV10": 2.04, "CCSD(T) on a cluster": 2.17, "HSE06-D3(BJ)": 2.13, "rev-vdW-DF2": 1.94, "RPBE": 1.99, "ωB97M-V": 2.06}, {"member": "SiMe₃(OEt)", "r²SCAN+rVV10": 1.95, "CCSD(T) on a cluster": 2.16, "HSE06-D3(BJ)": 2.07, "rev-vdW-DF2": 1.94, "RPBE": 2.14, "ωB97M-V": 2.1}, {"member": "SiMe₃(OMe)", "r²SCAN+rVV10": 1.92, "CCSD(T) on a cluster": 2.16, "HSE06-D3(BJ)": 2.04, "rev-vdW-DF2": 1.91, "RPBE": 2.09, "ωB97M-V": 2.1}, {"member": "SiMe₃Cl", "note": "Its own record lists a doubt.", "r²SCAN+rVV10": 1.89, "CCSD(T) on a cluster": 2.07, "HSE06-D3(BJ)": 1.95, "rev-vdW-DF2": 1.89, "RPBE": 2.05, "ωB97M-V": 2.0}], "agreement": {"margin": 0.03, "all methods but CCSD(T) on a cluster and RPBE": {"on_each_member's_sign": {"agree": 7, "disagree": 0}, "on_each_pair's_order": {"agree": 8, "disagree": 6, "too_close_to_tell": 7}}, "all methods": {"on_each_member's_sign": {"agree": 7, "disagree": 0}, "on_each_pair's_order": {"agree": 4, "disagree": 8, "too_close_to_tell": 9}}, "HSE06-D3(BJ) against r²SCAN+rVV10": {"on_each_member's_sign": {"agree": 7, "disagree": 0}, "on_each_pair's_order": {"agree": 13, "disagree": 0, "too_close_to_tell": 8}, "mean_difference": 0.103, "mean_absolute_difference_as_percent_of_the_mean_size": 5.3, "mean_absolute_difference_in_changes_between_members_as_percent_of_their_mean_size": 51.4}, "rev-vdW-DF2 against r²SCAN+rVV10": {"on_each_member's_sign": {"agree": 7, "disagree": 0}, "on_each_pair's_order": {"agree": 8, "disagree": 1, "too_close_to_tell": 12}, "mean_difference": -0.06, "mean_absolute_difference_as_percent_of_the_mean_size": 3.1, "mean_absolute_difference_in_changes_between_members_as_percent_of_their_mean_size": 81.1}, "ωB97M-V against r²SCAN+rVV10": {"on_each_member's_sign": {"agree": 7, "disagree": 0}, "on_each_pair's_order": {"agree": 8, "disagree": 5, "too_close_to_tell": 8}, "mean_difference": 0.0729, "mean_absolute_difference_as_percent_of_the_mean_size": 3.7, "mean_absolute_difference_in_changes_between_members_as_percent_of_their_mean_size": 118.9}, "CCSD(T) on a cluster against r²SCAN+rVV10": {"on_each_member's_sign": {"agree": 7, "disagree": 0}, "on_each_pair's_order": {"agree": 8, "disagree": 0, "too_close_to_tell": 13}, "mean_difference": 0.159, "mean_absolute_difference_as_percent_of_the_mean_size": 8.1, "mean_absolute_difference_in_changes_between_members_as_percent_of_their_mean_size": 86.5}, "RPBE against r²SCAN+rVV10": {"on_each_member's_sign": {"agree": 7, "disagree": 0}, "on_each_pair's_order": {"agree": 6, "disagree": 4, "too_close_to_tell": 11}, "mean_difference": 0.117, "mean_absolute_difference_as_percent_of_the_mean_size": 6.7, "mean_absolute_difference_in_changes_between_members_as_percent_of_their_mean_size": 136.5}}}, {"quantity": "the largest rise on the whole way from the reactants to the products, any desorption included, in eV", "methods_and_checks": ["Plane-wave PAW DFT on slabs in the DFT code, with no zero-point terms. A learned potential proposed the structures, r²SCAN+rVV10 converged them, and any other method is a single point on those. This sort of step missed our check against measurements. Against 4 measured apparent activation energies, of silanes with silica's OH and of water with Al–CH₃, with zero-point terms added, r²SCAN+rVV10 was off by 0.27 eV on average (31% of their mean size), and too low in 2. On the same structures the error was 0.26 eV (30%) in HSE06-D3(BJ), 0.28 eV (33%) in rev-vdW-DF2, 0.48 eV (56%) in RPBE. Of 5 differences over 0.3 eV between those cases, r²SCAN+rVV10 had the right sign in 3, and was off by 0.45 eV (55%) on average. One reference was measured in supercritical CO₂, and one is our slope through two measured rates. No barrier of a metal precursor, or on a nitride, was checked. As a rough test of energies, one molecule's ligand exchanges in r²SCAN+rVV10 released this share of a whole cycle's measured heat, which includes the film's condensation: 72% for Al₂O₃. RPBE has no dispersion term, so can put a state that dispersion binds, as it does a large adsorbed molecule, far too high. The methods' agreement is therefore also counted without it. A value “on a cluster” is a hybrid's on the slab, corrected to the named method on a cluster that is cut from it, and so isn't independent of that hybrid's."], "members": [{"member": "SiMe₂(NMe₂)₂", "r²SCAN+rVV10": 2.03, "CCSD(T) on a cluster": 2.14, "HSE06-D3(BJ)": 2.13, "rev-vdW-DF2": 1.93, "RPBE": 2.18, "ωB97M-V": 2.04}, {"member": "SiMe₃(NC₄H₈)", "r²SCAN+rVV10": 1.9, "CCSD(T) on a cluster": 2.03, "HSE06-D3(BJ)": 1.98, "rev-vdW-DF2": 1.81, "RPBE": 1.97, "ωB97M-V": 1.93}, {"member": "SiMe₃(NEt₂)", "r²SCAN+rVV10": 1.93, "CCSD(T) on a cluster": 2.04, "HSE06-D3(BJ)": 2.08, "rev-vdW-DF2": 1.82, "RPBE": 2.32, "ωB97M-V": 1.94}, {"member": "SiMe₃(NMe₂)", "note": "Its own record lists a doubt.", "r²SCAN+rVV10": 2.04, "CCSD(T) on a cluster": 2.17, "HSE06-D3(BJ)": 2.13, "rev-vdW-DF2": 1.94, "RPBE": 1.99, "ωB97M-V": 2.06}, {"member": "SiMe₃(OEt)", "r²SCAN+rVV10": 1.95, "CCSD(T) on a cluster": 2.16, "HSE06-D3(BJ)": 2.07, "rev-vdW-DF2": 1.94, "RPBE": 2.17, "ωB97M-V": 2.1}, {"member": "SiMe₃(OMe)", "r²SCAN+rVV10": 1.92, "CCSD(T) on a cluster": 2.16, "HSE06-D3(BJ)": 2.04, "rev-vdW-DF2": 1.91, "RPBE": 2.09, "ωB97M-V": 2.1}, {"member": "SiMe₃Cl", "note": "Its own record lists a doubt.", "r²SCAN+rVV10": 1.89, "CCSD(T) on a cluster": 2.07, "HSE06-D3(BJ)": 1.95, "rev-vdW-DF2": 1.89, "RPBE": 2.18, "ωB97M-V": 2.0}], "agreement": {"margin": 0.03, "all methods but CCSD(T) on a cluster and RPBE": {"on_each_member's_sign": {"agree": 7, "disagree": 0}, "on_each_pair's_order": {"agree": 8, "disagree": 6, "too_close_to_tell": 7}}, "all methods": {"on_each_member's_sign": {"agree": 7, "disagree": 0}, "on_each_pair's_order": {"agree": 2, "disagree": 11, "too_close_to_tell": 8}}, "HSE06-D3(BJ) against r²SCAN+rVV10": {"on_each_member's_sign": {"agree": 7, "disagree": 0}, "on_each_pair's_order": {"agree": 13, "disagree": 0, "too_close_to_tell": 8}, "mean_difference": 0.103, "mean_absolute_difference_as_percent_of_the_mean_size": 5.3, "mean_absolute_difference_in_changes_between_members_as_percent_of_their_mean_size": 51.4}, "rev-vdW-DF2 against r²SCAN+rVV10": {"on_each_member's_sign": {"agree": 7, "disagree": 0}, "on_each_pair's_order": {"agree": 8, "disagree": 1, "too_close_to_tell": 12}, "mean_difference": -0.06, "mean_absolute_difference_as_percent_of_the_mean_size": 3.1, "mean_absolute_difference_in_changes_between_members_as_percent_of_their_mean_size": 81.1}, "ωB97M-V against r²SCAN+rVV10": {"on_each_member's_sign": {"agree": 7, "disagree": 0}, "on_each_pair's_order": {"agree": 8, "disagree": 5, "too_close_to_tell": 8}, "mean_difference": 0.0729, "mean_absolute_difference_as_percent_of_the_mean_size": 3.7, "mean_absolute_difference_in_changes_between_members_as_percent_of_their_mean_size": 118.9}, "CCSD(T) on a cluster against r²SCAN+rVV10": {"on_each_member's_sign": {"agree": 7, "disagree": 0}, "on_each_pair's_order": {"agree": 8, "disagree": 0, "too_close_to_tell": 13}, "mean_difference": 0.159, "mean_absolute_difference_as_percent_of_the_mean_size": 8.1, "mean_absolute_difference_in_changes_between_members_as_percent_of_their_mean_size": 86.5}, "RPBE against r²SCAN+rVV10": {"on_each_member's_sign": {"agree": 7, "disagree": 0}, "on_each_pair's_order": {"agree": 4, "disagree": 5, "too_close_to_tell": 12}, "mean_difference": 0.177, "mean_absolute_difference_as_percent_of_the_mean_size": 9.8, "mean_absolute_difference_in_changes_between_members_as_percent_of_their_mean_size": 247.3}}}, {"quantity": "the saddle's energy from the gas, in eV", "methods_and_checks": ["Plane-wave PAW DFT on slabs in the DFT code, with no zero-point terms. A learned potential proposed the structures, r²SCAN+rVV10 converged them, and any other method is a single point on those. This sort of step missed our check against measurements. Against 4 measured apparent activation energies, of silanes with silica's OH and of water with Al–CH₃, with zero-point terms added, r²SCAN+rVV10 was off by 0.27 eV on average (31% of their mean size), and too low in 2. On the same structures the error was 0.26 eV (30%) in HSE06-D3(BJ), 0.28 eV (33%) in rev-vdW-DF2, 0.48 eV (56%) in RPBE. Of 5 differences over 0.3 eV between those cases, r²SCAN+rVV10 had the right sign in 3, and was off by 0.45 eV (55%) on average. One reference was measured in supercritical CO₂, and one is our slope through two measured rates. No barrier of a metal precursor, or on a nitride, was checked. As a rough test of energies, one molecule's ligand exchanges in r²SCAN+rVV10 released this share of a whole cycle's measured heat, which includes the film's condensation: 72% for Al₂O₃. RPBE has no dispersion term, so can put a state that dispersion binds, as it does a large adsorbed molecule, far too high. The methods' agreement is therefore also counted without it. A value “on a cluster” is a hybrid's on the slab, corrected to the named method on a cluster that is cut from it, and so isn't independent of that hybrid's."], "members": [{"member": "SiMe₂(NMe₂)₂", "r²SCAN+rVV10": 1.04, "CCSD(T) on a cluster": 1.18, "HSE06-D3(BJ)": 1.14, "rev-vdW-DF2": 1.02, "RPBE": 2.18, "ωB97M-V": 1.09}, {"member": "SiMe₃(NC₄H₈)", "r²SCAN+rVV10": 0.84, "CCSD(T) on a cluster": 1.01, "HSE06-D3(BJ)": 0.91, "rev-vdW-DF2": 0.82, "RPBE": 1.99, "ωB97M-V": 0.91}, {"member": "SiMe₃(NEt₂)", "r²SCAN+rVV10": 0.96, "CCSD(T) on a cluster": 1.08, "HSE06-D3(BJ)": 1.08, "rev-vdW-DF2": 0.94, "RPBE": 2.32, "ωB97M-V": 0.98}, {"member": "SiMe₃(NMe₂)", "note": "Its own record lists a doubt.", "r²SCAN+rVV10": 1.06, "CCSD(T) on a cluster": 1.23, "HSE06-D3(BJ)": 1.13, "rev-vdW-DF2": 1.02, "RPBE": 2.0, "ωB97M-V": 1.13}, {"member": "SiMe₃(OEt)", "r²SCAN+rVV10": 1.08, "CCSD(T) on a cluster": 1.29, "HSE06-D3(BJ)": 1.14, "rev-vdW-DF2": 1.12, "RPBE": 2.17, "ωB97M-V": 1.23}, {"member": "SiMe₃(OMe)", "r²SCAN+rVV10": 1.12, "CCSD(T) on a cluster": 1.35, "HSE06-D3(BJ)": 1.18, "rev-vdW-DF2": 1.16, "RPBE": 2.1, "ωB97M-V": 1.29}, {"member": "SiMe₃Cl", "note": "Its own record lists a doubt.", "r²SCAN+rVV10": 1.36, "CCSD(T) on a cluster": 1.52, "HSE06-D3(BJ)": 1.33, "rev-vdW-DF2": 1.4, "RPBE": 2.18, "ωB97M-V": 1.45}], "agreement": {"margin": 0.03, "all methods but CCSD(T) on a cluster and RPBE": {"on_each_member's_sign": {"agree": 7, "disagree": 0}, "on_each_pair's_order": {"agree": 18, "disagree": 0, "too_close_to_tell": 3}}, "all methods": {"on_each_member's_sign": {"agree": 7, "disagree": 0}, "on_each_pair's_order": {"agree": 8, "disagree": 8, "too_close_to_tell": 5}}, "HSE06-D3(BJ) against r²SCAN+rVV10": {"on_each_member's_sign": {"agree": 7, "disagree": 0}, "on_each_pair's_order": {"agree": 18, "disagree": 0, "too_close_to_tell": 3}, "mean_difference": 0.0643, "mean_absolute_difference_as_percent_of_the_mean_size": 6.8, "mean_absolute_difference_in_changes_between_members_as_percent_of_their_mean_size": 28.1}, "rev-vdW-DF2 against r²SCAN+rVV10": {"on_each_member's_sign": {"agree": 7, "disagree": 0}, "on_each_pair's_order": {"agree": 19, "disagree": 0, "too_close_to_tell": 2}, "mean_difference": 0.00286, "mean_absolute_difference_as_percent_of_the_mean_size": 2.9, "mean_absolute_difference_in_changes_between_members_as_percent_of_their_mean_size": 21.9}, "ωB97M-V against r²SCAN+rVV10": {"on_each_member's_sign": {"agree": 7, "disagree": 0}, "on_each_pair's_order": {"agree": 19, "disagree": 0, "too_close_to_tell": 2}, "mean_difference": 0.0886, "mean_absolute_difference_as_percent_of_the_mean_size": 8.3, "mean_absolute_difference_in_changes_between_members_as_percent_of_their_mean_size": 34.9}, "CCSD(T) on a cluster against r²SCAN+rVV10": {"on_each_member's_sign": {"agree": 7, "disagree": 0}, "on_each_pair's_order": {"agree": 19, "disagree": 0, "too_close_to_tell": 2}, "mean_difference": 0.171, "mean_absolute_difference_as_percent_of_the_mean_size": 16.1, "mean_absolute_difference_in_changes_between_members_as_percent_of_their_mean_size": 25.0}, "RPBE against r²SCAN+rVV10": {"on_each_member's_sign": {"agree": 7, "disagree": 0}, "on_each_pair's_order": {"agree": 8, "disagree": 7, "too_close_to_tell": 6}, "mean_difference": 1.07, "mean_absolute_difference_as_percent_of_the_mean_size": 100.3, "mean_absolute_difference_in_changes_between_members_as_percent_of_their_mean_size": 114.6}}}, {"quantity": "the adsorption energy, in eV", "methods_and_checks": ["Plane-wave PAW DFT on slabs in the DFT code, with no zero-point terms. A learned potential proposed the structures, r²SCAN+rVV10 converged them, and any other method is a single point on those. This sort of step missed our check against measurements. Against 4 measured apparent activation energies, of silanes with silica's OH and of water with Al–CH₃, with zero-point terms added, r²SCAN+rVV10 was off by 0.27 eV on average (31% of their mean size), and too low in 2. On the same structures the error was 0.26 eV (30%) in HSE06-D3(BJ), 0.28 eV (33%) in rev-vdW-DF2, 0.48 eV (56%) in RPBE. Of 5 differences over 0.3 eV between those cases, r²SCAN+rVV10 had the right sign in 3, and was off by 0.45 eV (55%) on average. One reference was measured in supercritical CO₂, and one is our slope through two measured rates. No barrier of a metal precursor, or on a nitride, was checked. As a rough test of energies, one molecule's ligand exchanges in r²SCAN+rVV10 released this share of a whole cycle's measured heat, which includes the film's condensation: 72% for Al₂O₃. RPBE has no dispersion term, so can put a state that dispersion binds, as it does a large adsorbed molecule, far too high. The methods' agreement is therefore also counted without it. A value “on a cluster” is a hybrid's on the slab, corrected to the named method on a cluster that is cut from it, and so isn't independent of that hybrid's."], "members": [{"member": "SiMe₂(NMe₂)₂", "r²SCAN+rVV10": -0.98, "CCSD(T) on a cluster": -0.96, "HSE06-D3(BJ)": -0.99, "rev-vdW-DF2": -0.91, "RPBE": 0.05, "ωB97M-V": -0.95}, {"member": "SiMe₃(NC₄H₈)", "r²SCAN+rVV10": -1.06, "CCSD(T) on a cluster": -1.02, "HSE06-D3(BJ)": -1.07, "rev-vdW-DF2": -0.99, "RPBE": 0.02, "ωB97M-V": -1.01}, {"member": "SiMe₃(NEt₂)", "r²SCAN+rVV10": -0.98, "CCSD(T) on a cluster": -0.95, "HSE06-D3(BJ)": -0.99, "rev-vdW-DF2": -0.88, "RPBE": 0.21, "ωB97M-V": -0.96}, {"member": "SiMe₃(NMe₂)", "note": "Its own record lists a doubt.", "r²SCAN+rVV10": -0.98, "CCSD(T) on a cluster": -0.94, "HSE06-D3(BJ)": -1.01, "rev-vdW-DF2": -0.92, "RPBE": 0.02, "ωB97M-V": -0.93}, {"member": "SiMe₃(OEt)", "r²SCAN+rVV10": -0.87, "CCSD(T) on a cluster": -0.87, "HSE06-D3(BJ)": -0.93, "rev-vdW-DF2": -0.82, "RPBE": 0.03, "ωB97M-V": -0.87}, {"member": "SiMe₃(OMe)", "r²SCAN+rVV10": -0.81, "CCSD(T) on a cluster": -0.81, "HSE06-D3(BJ)": -0.86, "rev-vdW-DF2": -0.75, "RPBE": 0.01, "ωB97M-V": -0.81}, {"member": "SiMe₃Cl", "note": "Its own record lists a doubt.", "r²SCAN+rVV10": -0.54, "CCSD(T) on a cluster": -0.54, "HSE06-D3(BJ)": -0.61, "rev-vdW-DF2": -0.49, "RPBE": 0.14, "ωB97M-V": -0.55}], "agreement": {"margin": 0.03, "all methods but CCSD(T) on a cluster and RPBE": {"on_each_member's_sign": {"agree": 7, "disagree": 0}, "on_each_pair's_order": {"agree": 18, "disagree": 0, "too_close_to_tell": 3}}, "all methods": {"on_each_member's_sign": {"agree": 0, "disagree": 3, "too_close_to_tell": 4}, "on_each_pair's_order": {"agree": 6, "disagree": 4, "too_close_to_tell": 11}}, "HSE06-D3(BJ) against r²SCAN+rVV10": {"on_each_member's_sign": {"agree": 7, "disagree": 0}, "on_each_pair's_order": {"agree": 18, "disagree": 0, "too_close_to_tell": 3}, "mean_difference": -0.0343, "mean_absolute_difference_as_percent_of_the_mean_size": 3.9, "mean_absolute_difference_in_changes_between_members_as_percent_of_their_mean_size": 15.9}, "rev-vdW-DF2 against r²SCAN+rVV10": {"on_each_member's_sign": {"agree": 7, "disagree": 0}, "on_each_pair's_order": {"agree": 18, "disagree": 0, "too_close_to_tell": 3}, "mean_difference": 0.0657, "mean_absolute_difference_as_percent_of_the_mean_size": 7.4, "mean_absolute_difference_in_changes_between_members_as_percent_of_their_mean_size": 10.0}, "ωB97M-V against r²SCAN+rVV10": {"on_each_member's_sign": {"agree": 7, "disagree": 0}, "on_each_pair's_order": {"agree": 18, "disagree": 0, "too_close_to_tell": 3}, "mean_difference": 0.02, "mean_absolute_difference_as_percent_of_the_mean_size": 2.6, "mean_absolute_difference_in_changes_between_members_as_percent_of_their_mean_size": 15.4}, "CCSD(T) on a cluster against r²SCAN+rVV10": {"on_each_member's_sign": {"agree": 7, "disagree": 0}, "on_each_pair's_order": {"agree": 18, "disagree": 0, "too_close_to_tell": 3}, "mean_difference": 0.0186, "mean_absolute_difference_as_percent_of_the_mean_size": 2.1, "mean_absolute_difference_in_changes_between_members_as_percent_of_their_mean_size": 11.4}, "RPBE against r²SCAN+rVV10": {"on_each_member's_sign": {"agree": 0, "disagree": 3, "too_close_to_tell": 4}, "on_each_pair's_order": {"agree": 6, "disagree": 4, "too_close_to_tell": 11}, "mean_difference": 0.957, "mean_absolute_difference_as_percent_of_the_mean_size": 107.7, "mean_absolute_difference_in_changes_between_members_as_percent_of_their_mean_size": 108.5}}}, {"quantity": "the reaction energy, in eV", "methods_and_checks": ["Plane-wave PAW DFT on slabs in the DFT code, with no zero-point terms. A learned potential proposed the structures, r²SCAN+rVV10 converged them, and any other method is a single point on those. This sort of step missed our check against measurements. Against 4 measured apparent activation energies, of silanes with silica's OH and of water with Al–CH₃, with zero-point terms added, r²SCAN+rVV10 was off by 0.27 eV on average (31% of their mean size), and too low in 2. On the same structures the error was 0.26 eV (30%) in HSE06-D3(BJ), 0.28 eV (33%) in rev-vdW-DF2, 0.48 eV (56%) in RPBE. Of 5 differences over 0.3 eV between those cases, r²SCAN+rVV10 had the right sign in 3, and was off by 0.45 eV (55%) on average. One reference was measured in supercritical CO₂, and one is our slope through two measured rates. No barrier of a metal precursor, or on a nitride, was checked. As a rough test of energies, one molecule's ligand exchanges in r²SCAN+rVV10 released this share of a whole cycle's measured heat, which includes the film's condensation: 72% for Al₂O₃. RPBE has no dispersion term, so can put a state that dispersion binds, as it does a large adsorbed molecule, far too high. The methods' agreement is therefore also counted without it. A value “on a cluster” is a hybrid's on the slab, corrected to the named method on a cluster that is cut from it, and so isn't independent of that hybrid's."], "members": [{"member": "SiMe₂(NMe₂)₂", "r²SCAN+rVV10": -2.1, "HSE06-D3(BJ)": -2.09, "rev-vdW-DF2": -1.98, "RPBE": -1.22, "ωB97M-V": -2.07}, {"member": "SiMe₃(NC₄H₈)", "r²SCAN+rVV10": -2.13, "HSE06-D3(BJ)": -2.12, "rev-vdW-DF2": -2.02, "RPBE": -1.2, "ωB97M-V": -2.09}, {"member": "SiMe₃(NEt₂)", "r²SCAN+rVV10": -2.09, "HSE06-D3(BJ)": -2.05, "rev-vdW-DF2": -1.96, "RPBE": -1.13, "ωB97M-V": -2.04}, {"member": "SiMe₃(NMe₂)", "note": "Its own record lists a doubt.", "r²SCAN+rVV10": -2.06, "HSE06-D3(BJ)": -2.03, "rev-vdW-DF2": -1.95, "RPBE": -1.28, "ωB97M-V": -2.0}, {"member": "SiMe₃(OEt)", "r²SCAN+rVV10": -1.99, "CCSD(T) on a cluster": -2.01, "HSE06-D3(BJ)": -1.98, "rev-vdW-DF2": -1.85, "RPBE": -1.2, "ωB97M-V": -1.97}, {"member": "SiMe₃(OMe)", "r²SCAN+rVV10": -1.9, "CCSD(T) on a cluster": -1.91, "HSE06-D3(BJ)": -1.89, "rev-vdW-DF2": -1.77, "RPBE": -1.27, "ωB97M-V": -1.87}, {"member": "SiMe₃Cl", "note": "Its own record lists a doubt.", "r²SCAN+rVV10": -1.64, "HSE06-D3(BJ)": -1.69, "rev-vdW-DF2": -1.55, "RPBE": -1.1, "ωB97M-V": -1.64}], "agreement": {"margin": 0.03, "all methods but RPBE and CCSD(T) on a cluster": {"on_each_member's_sign": {"agree": 7, "disagree": 0}, "on_each_pair's_order": {"agree": 16, "disagree": 0, "too_close_to_tell": 5}}, "all methods": {"on_each_member's_sign": {"agree": 7, "disagree": 0}, "on_each_pair's_order": {"agree": 6, "disagree": 8, "too_close_to_tell": 7}}, "HSE06-D3(BJ) against r²SCAN+rVV10": {"on_each_member's_sign": {"agree": 7, "disagree": 0}, "on_each_pair's_order": {"agree": 18, "disagree": 0, "too_close_to_tell": 3}, "mean_difference": 0.00857, "mean_absolute_difference_as_percent_of_the_mean_size": 1.2, "mean_absolute_difference_in_changes_between_members_as_percent_of_their_mean_size": 15.7}, "rev-vdW-DF2 against r²SCAN+rVV10": {"on_each_member's_sign": {"agree": 7, "disagree": 0}, "on_each_pair's_order": {"agree": 17, "disagree": 0, "too_close_to_tell": 4}, "mean_difference": 0.119, "mean_absolute_difference_as_percent_of_the_mean_size": 6.0, "mean_absolute_difference_in_changes_between_members_as_percent_of_their_mean_size": 10.7}, "ωB97M-V against r²SCAN+rVV10": {"on_each_member's_sign": {"agree": 7, "disagree": 0}, "on_each_pair's_order": {"agree": 17, "disagree": 0, "too_close_to_tell": 4}, "mean_difference": 0.0329, "mean_absolute_difference_as_percent_of_the_mean_size": 1.7, "mean_absolute_difference_in_changes_between_members_as_percent_of_their_mean_size": 12.7}, "RPBE against r²SCAN+rVV10": {"on_each_member's_sign": {"agree": 7, "disagree": 0}, "on_each_pair's_order": {"agree": 7, "disagree": 7, "too_close_to_tell": 7}, "mean_difference": 0.787, "mean_absolute_difference_as_percent_of_the_mean_size": 39.6, "mean_absolute_difference_in_changes_between_members_as_percent_of_their_mean_size": 99.5}, "CCSD(T) on a cluster against r²SCAN+rVV10": {"on_each_member's_sign": {"agree": 2, "disagree": 0}, "on_each_pair's_order": {"agree": 1, "disagree": 0}, "mean_difference": -0.015, "mean_absolute_difference_as_percent_of_the_mean_size": 0.8, "mean_absolute_difference_in_changes_between_members_as_percent_of_their_mean_size": 11.1}}}]}